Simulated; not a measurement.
{"formula": "Rb3KU2Se6", "space_group": "C2/m", "property": "magnetic ordering temperature, exchange couplings and magnons", "method": {"name": "r²SCAN+rVV10 fit to collinear orders' energies, with a classical Monte Carlo", "program": "The DFT code and UppASD 6.0.2", "known_error": "Our tests had too few crystals with such spins to give its error."}, "notes": ["The couplings are from the energies of collinear orders, with the relaxed crystal held. 13 runs were made, in cells of up to 24 atoms. The k-meshes have 24 to 60 points.", "The Curie–Weiss temperature is much rougher than an ordering temperature, and can have the wrong sign where couplings compete.", "With the same couplings, quantum spins S would have mean-field and Curie–Weiss temperatures (S + 1)/S times as large as these classical ones.", "The remaining notes are on the crystal's structure and ground state.", "A partly filled 5f shell has several states in r²SCAN, and a calculation can end in one that is up to 0.1 eV per atom above the lowest, with another gap and another ranking of the magnetic orders.", "The ground state's moments on uranium are the spins alone, without the orbital moments that spin–orbit coupling brings. The real moments on uranium, and their order, may be quite different, or they may vanish.", "r²SCAN puts the filled 5f levels of uranium too high and the empty ones too low, so the real gap may be much wider than r²SCAN's.", "With spin–orbit coupling a gap in r²SCAN+rVV10 is usually too narrow, so it needn't be nearer the real one than the gap without.", "r²SCAN+rVV10 can choose the wrong magnetic order, or give one to a crystal that really has none."], "caution": "Some of these results are doubtful; see the notes after them.", "structure": {"cell": {"a": 19.98, "b": 4.354, "c": 9.426, "beta": 106.7}, "sites": [["Rb", "2a", 0, 0, 0], ["Rb", "4i", 0.3459, 0, 0.6657], ["K", "2c", 0, 0, 0.5], ["U", "4i", 0.3317, 0, 0.1685], ["Se", "4i", 0.173, 0, 0.6361], ["Se", "4i", 0.1803, 0, 0.0525], ["Se", "4i", 0.4718, 0, 0.2396]], "relaxed_in": "r²SCAN+rVV10", "starting_structure": "a calculated one from the Alexandria database"}, "values": {"neel_temperature_K": null}, "ground_state": {"method": "r²SCAN+rVV10", "program": "dft", "energy_above_hull_meV_per_atom": 15, "magnetic_order": "antiferromagnetic"}, "notes_on_the_results": {"notes": ["Those differ slightly, which adds to the error of any difference between the runs, and can by itself fail a check.", "The fit is too poor for any of the figures below to be given as a value. Such a misfit comes from couplings of more than two spins, from orbitals that are filled differently in different orders, or from longer couplings than could be fitted.", "They are fitted to E = −Σ J e·e over pairs of unit vectors, so a positive J favours parallel spins. There are 5 couplings, out to 8.2 Å, which take in those of longer bonds. Of the couplings, 3 are too small to tell from none, and taken as none. The fit has no separate term for one bond within that reach, at 7.58 Å, so its coupling is either missing or taken in by others. The model lacks a coupling between spins two steps apart along a row of neighbours, at 8.7 Å, which no order in a merely doubled cell can show. The fit misses the energies by 5.7 meV per spin, where those energies span 24 meV per spin. The spins are U 2.0 μB, by the orders' net moments. Spin–orbit coupling is left out, and the functional describes the f moments of U badly, so what follows may be far from the truth.", "The chief couplings in meV, each with the first atom's number of such neighbours and how their spins lie: U–U +7.85 (2 at 4.35 Å, parallel), −4.84 (2 at 4.42 Å, opposed).", "All of one atom's couplings add up to: U +25.4 meV. In such a sum each counts as positive where it favours this order. In the model, parallel spins lie 9.7 meV per spin above this order, with the structure held.", "In the model this order is stable against every small turn, so no spiral, canting or other order lies lower.", "In a classical Monte Carlo (UppASD) it orders at 4.3 K, against 98 K in mean field. Its couplings of over a twentieth of the strongest join the spins only into chains. The Monte Carlo's figure then rests on what little holds the order together, and on the shape of the sample that was simulated, so it isn't given as a value. Whether and where the real crystal orders would also depend on quantum fluctuations and on the anisotropy, which is left out. The Curie–Weiss temperature is +23 K for these classical spins.", "Magnons, by UppASD's linear spin-wave theory without anisotropy: their band is 41 meV wide, and long waves travel at 8.8 km/s in the fastest direction. The long waves' speed in the slowest direction couldn't be settled."]}, "run_times": {"this_property": ["r²SCAN+rVV10 single point, 7 runs (spin-polarised): from 34 s (12 atoms, 60 k-points) to 86 s (24 atoms, 36 k-points) on 16 vCPUs (Intel Xeon), summing to 7.3 min.", "r²SCAN+rVV10 single point, 6 runs (spin-polarised): from 1.8 min (12 atoms, 60 k-points) to 9.8 min (24 atoms, 24 k-points) on 16 vCPUs (Intel Xeon), summing to 31 min.", "UppASD, classical Heisenberg Monte Carlo temperature scan with the model's ground state and spin waves (2 spins and 4 couplings per cell, supercells of some thousands of spins): 21 s on 16 vCPUs (AMD EPYC).", "Together these used 10 vCPU-hours."]}}